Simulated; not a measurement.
{"formula": "CaAuSi", "space_group": "C2/m", "property": "optical response and colour of a metal", "method": {"name": "r²SCAN", "program": "dft", "known_error": "In our tests on 21 metals, its reflectance near 633 nm missed the measured one by 4 percentage points in the median, but by 19 to 28 in copper, TiN and AuAl₂, and in an earlier test by 38 in VN."}, "notes": ["The spectrum is that of independent particles, without local fields or spin–orbit coupling. The free electrons' damping isn't calculated, but taken as 0.1 eV. The transitions between bands are smeared by 0.1 eV, and their lifetimes, which would smooth peaks and dips, are left out.", "A reflectance is a flat surface's at normal incidence, and the colour is that of its mirror reflection in daylight. They and ε are means over polarisations. The film is free-standing and has that mean ε, and the sunlight is AM1.5G. The sphere is far smaller than the wavelength, and a value for a range is a mean over photon energy.", "r²SCAN puts the filled d bands of Au too high, so any transitions from them begin too low, in a true metal by some tenths of an eV.", "The lowest plasmon is taken as the first energy at which ε₁ rises through zero with an ε₂ under 2, or under 5 if that zero is sharp. The strongest peak of energy loss can lie far higher. Over 8 eV ε₁ often grazes zero, so the plasmon can be many eV wide, and another zero could have counted. Its energy hasn't been tested against measurement."], "values": {"unscreened_plasma_energy_of_free_electrons_eV": 4.31, "least_unscreened_plasma_energy_over_polarisations_eV": 3.13, "polarisation_of_plasmon_and_onset": "in the direction in which the crystal conducts best", "lowest_plasmon_eV": 13.66, "interband_onset_eV": null, "reflectance_percent": {"450 nm": 49, "550 nm": 48, "633 nm": 49, "650 nm": 50}, "permittivity_at_633_nm": {"ε1": 3.0, "ε2": 15}, "interband_ε2": {"0.5 eV": 22, "0.75 eV": 20, "1 eV": 21, "1.25 eV": 17, "1.5 eV": 16, "2 eV": 15, "3 eV": 13, "5 eV": 6.4}, "colour_CIELAB": {"L*": 75, "a*": 1, "b*": -1, "C*": 1}, "sunlight_absorbed_by_an_opaque_piece_percent": 47, "daylight_through_a_10_nm_film_percent": 29, "width_of_hyperbolic_range_eV": 0.0, "absorption_of_a_small_sphere_in_water_um2_per_um3": {"400 to 700 nm": 17, "700 to 1350 nm": 6.1}, "mean_interband_ε2_from_800_to_2500_nm": 19}, "structure": {"cell": {"a": 10.455, "b": 4.376, "c": 7.28, "beta": 133.07}, "sites": [["Ca", "4i", 0.0479, 0, 0.3116], ["Au", "4i", 0.3145, 0, 0.2593], ["Si", "4i", 0.3512, 0, 0.9057]], "relaxed_in": "r²SCAN", "starting_structure": "a calculated one from the Alexandria database"}, "ground_state": {"method": "r²SCAN", "program": "dft", "energy_above_hull_meV_per_atom": 45, "magnetic_order": "none"}, "notes_on_the_results": {"notes": ["The free electrons' plasma energy is 4.31 eV (4.8 along b, 4.8 at 16° from a and 3.1 at 27° from c). The plasmon is given for light polarised in the direction in which the crystal conducts best. That polarisation's ε₁ first rises through zero at 1.81 eV, but with an ε₂ of 14 that is too damped to count as a plasmon. The lowest zero that is sharp, or has little loss, is the plasmon at 13.66 eV.", "For light polarised in the direction in which the crystal conducts best, the ε₂ of the transitions between bands is already over 1 at 0.3 eV, the lowest energy that is looked at, so no onset is given. A clear window, in which it stays under 1 just above the plasmon, is looked for only where the plasmon lies under 5 eV.", "At 633 nm, by axis, ε is −5.4 + 17i at 22° from a, 0.67 + 12i along b and 14 + 17i at 21° from c. Depending on the polarisation, the reflectance runs from 44 to 58%, a contrast of 14 points.", "The absorption of a small sphere of it in water has no strong, clear peak between 0.5 and 5 eV, but rises to 73 μm² per μm³ by 5 eV. The sphere's plasmon needs ε₁ near −3.5 and a small ε₂.", "From 0.74 eV to 3.02 eV, ε₁ is negative for one polarisation and positive for another, and that is the widest of several such stretches. But to count as hyperbolic it has to be larger in size than ε₂ in both, and no such range is 0.05 eV wide. Within that stretch it comes nearest at 1.16 eV, where ε is −15 + 26i at 24° from a and 8.7 + 9.4i at 19° from c.", "The remaining notes are on the crystal's structure and ground state.", "The crystal lies 45 meV per atom above another structure of this formula, one from OQMD in space group Imm2."]}, "run_times": {"this_property": ["r²SCAN single point with independent-particle optics (6 atoms, 500 k-points, 250-point k-mesh for the optics, 80 bands, k·p interpolation between the k-points): 39 s on 4 vCPUs (AMD EPYC)."]}}